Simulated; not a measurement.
{"formula": "Zr2ZnGe2", "space_group": "C2/m", "property": "optical response and colour of a metal", "method": {"name": "r²SCAN", "program": "dft", "known_error": "In our tests on 21 metals, its reflectance near 633 nm missed the measured one by 4 percentage points in the median, but by 19 to 28 in copper, TiN and AuAl₂, and in an earlier test by 38 in VN."}, "notes": ["The spectrum is that of independent particles, without local fields or spin–orbit coupling. The free electrons' damping isn't calculated, but taken as 0.1 eV. The transitions between bands are smeared by 0.1 eV, and their lifetimes, which would smooth peaks and dips, are left out.", "A reflectance is a flat surface's at normal incidence, and the colour is that of its mirror reflection in daylight. They and ε are means over polarisations. The film is free-standing and has that mean ε, and the sunlight is AM1.5G. The sphere is far smaller than the wavelength, and a value for a range is a mean over photon energy.", "The lowest plasmon is taken as the first energy at which ε₁ rises through zero with an ε₂ under 2, or under 5 if that zero is sharp. The strongest peak of energy loss can lie far higher. Over 8 eV ε₁ often grazes zero, so the plasmon can be many eV wide, and another zero could have counted. Its energy hasn't been tested against measurement."], "structure": {"cell": {"a": 10.353, "b": 3.917, "c": 9.764, "beta": 116.05}, "sites": [["Zr", "4i", 0.0135, 0, 0.1772], ["Zr", "4i", 0.1908, 0, 0.6071], ["Zn", "4i", 0.2976, 0, 0.171], ["Ge", "4i", 0.3578, 0, 0.9373], ["Ge", "4i", 0.4595, 0, 0.6063]], "relaxed_in": "r²SCAN", "starting_structure": "a calculated one from the Alexandria database"}, "values": {"unscreened_plasma_energy_of_free_electrons_eV": 2.18, "least_unscreened_plasma_energy_over_polarisations_eV": 1.8, "polarisation_of_plasmon_and_onset": "in the direction in which the crystal conducts best", "lowest_plasmon_eV": 17.09, "interband_onset_eV": null, "reflectance_percent": {"450 nm": 47, "550 nm": 50, "633 nm": 51, "650 nm": 51}, "permittivity_at_633_nm": {"ε1": 5.2, "ε2": 21}, "interband_ε2": {"0.5 eV": 65, "0.75 eV": 43, "1 eV": 35, "1.25 eV": 30, "1.5 eV": 25, "2 eV": 21, "3 eV": 16, "5 eV": 13}, "colour_CIELAB": {"L*": 76, "a*": 0, "b*": 3, "C*": 3}, "sunlight_absorbed_by_an_opaque_piece_percent": 46, "daylight_through_a_10_nm_film_percent": 23, "width_of_hyperbolic_range_eV": 0.0, "absorption_of_a_small_sphere_in_water_um2_per_um3": {"400 to 700 nm": 12, "700 to 1350 nm": 4.8}, "mean_interband_ε2_from_800_to_2500_nm": 37}, "ground_state": {"method": "r²SCAN", "program": "dft", "energy_above_hull_meV_per_atom": 40, "magnetic_order": "none"}, "notes_on_the_results": {"notes": ["The free electrons' plasma energy is 2.18 eV (2.6 at 6° from a, 2.1 nearly perpendicular to the ab plane and 1.8 along b). The plasmon is given for light polarised in the direction in which the crystal conducts best. That polarisation's ε₁ first rises through zero at 0.89 eV, but with an ε₂ of 35 that is too damped to count as a plasmon. The lowest zero that is sharp, or has little loss, is the plasmon at 17.09 eV.", "For light polarised in the direction in which the crystal conducts best, the ε₂ of the transitions between bands is already over 1 at 0.3 eV, the lowest energy that is looked at, so no onset is given. A clear window, in which it stays under 1 just above the plasmon, is looked for only where the plasmon lies under 5 eV.", "At 633 nm, depending on the polarisation, the reflectance runs from 49 to 54%, a contrast of 4 points by the unrounded values.", "The absorption of a small sphere of it in water has no strong, clear peak between 0.5 and 5 eV, but rises to 42 μm² per μm³ by 5 eV. The sphere's plasmon needs ε₁ near −3.5 and a small ε₂.", "From 3.29 eV to 4.88 eV, ε₁ is negative for one polarisation and positive for another, and that is the widest of several such stretches. But to count as hyperbolic it has to be larger in size than ε₂ in both, and no such range is 0.05 eV wide. Within that stretch it comes nearest at 4.56 eV, where ε is −1.8 + 13i at 15° from c and 1.9 + 13i at 41° from a."]}, "run_times": {"this_property": ["r²SCAN single point with independent-particle optics (10 atoms, 400 k-points, 100-point k-mesh for the optics, 138 bands, k·p interpolation between the k-points): 41 s on 16 vCPUs (AMD EPYC)."]}}